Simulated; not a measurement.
{"formula": "FeGa2(PO4)3", "space_group": "C2", "property": "lattice thermal conductivity", "of": {"temperature_K": 600}, "method": {"name": "the phonons' Boltzmann equation with three-phonon, four-phonon and isotope scattering but none by spins, and wave-like tunnelling between branches, on forces from r²SCAN+U", "program": "The DFT code, phono3py 4.13 and FourPhonon 1.3, with our own scripts for the force constants", "known_error": "In our tests near 300 K, some in PBEsol, crystals that were too anharmonic for this method or had imaginary modes came out at 0.3 to 4 times the measured value."}, "notes": ["The crystal is taken as perfectly ordered, and any mixing of its elements on one kind of site, as in a solid solution, would usually lower the conductivity, and greatly if their masses differ widely.", "The forces are those of the antiferromagnetic state that was calculated, at 0 K. Heat that the spins carry is left out, and so is their scattering of phonons. That scattering would lower the lattice's part, above all where the spins are disordered. In our test at 300 K, MnF₂, MnO and MnTe, and NiO and Fe₂O₃ with a U, came out at 0.7 to 1.4 times their measured conductivities, but Cr₂O₃ at 3.4 times.", "An element's sites are numbered in the order in which the structure lists them.", "Wavevectors q are in the reciprocal axes of the conventional cell.", "The remaining notes are on the crystal's structure and ground state.", "In our tests on oxides, the gap in r²SCAN with a U missed measured ones by 0.5 eV on average, and was about as often too wide as too narrow.", "r²SCAN+U can choose the wrong magnetic order, or give one to a crystal that really has none."], "caution": "Some of these results are doubtful; see the notes after them.", "values": {"conductivity_W_per_m_K": null}, "structure": {"cell": {"a": 8.647, "b": 4.902, "c": 11.158, "beta": 90.45}, "sites": [["Fe", "2a", 0, -0.0052, 0], ["Ga", "4c", 0.2304, 0.3174, 0.6643], ["P", "2b", 0, 0.0014, 0.5], ["P", "4c", 0.2273, 0.3177, 0.1705], ["O", "4c", 0.0491, 0.1829, 0.6058], ["O", "4c", 0.0701, 0.2051, 0.13], ["O", "4c", 0.1328, 0.816, 0.4596], ["O", "4c", 0.1599, 0.7906, 0.9345], ["O", "4c", 0.2081, 0.6635, 0.7203], ["O", "4c", 0.2055, 0.6178, 0.2061]], "relaxed_in": "r²SCAN+U (U = 2.5 eV on Fe)", "starting_structure": "a calculated one from the Materials Project"}, "ground_state": {"method": "r²SCAN+U", "program": "dft", "energy_above_hull_meV_per_atom": 6, "magnetic_order": "antiferromagnetic"}, "notes_on_the_results": {"notes": ["The conductivity isn't settled, since the calculation gives its phonons a mean width of 8.9% of their frequencies, which is too wide for the method, whose limit is 8%. That width may be the method's error, since the crystal has stiff bonds, with phonons up to 1185 cm⁻¹, and where such bonds swing, as in a molecular ion, this method can overstate four-phonon scattering. Without four-phonon scattering, whose calculated rates are unsure once they are so high, the mean width would be 3.6%. The fitted force constants give no imaginary phonon.", "The solution itself came to 1.27 W/(m K), as a mean over directions. That and the figures below may be far off, and count as no values. In our tests, crystals that were too anharmonic mostly came out at 0.4 to 0.9 times their measured conductivities, but CuI at 4 times. The force constants were fitted to the forces in 70 randomly displaced supercells, with Born charges found by perturbation theory with PBEsol+U, on the crystal as relaxed in that, with a U of 3.5 eV on Fe.", "By direction, the solution came to 1.17 W/(m K) along a, 1.10 along b and 1.54 along c.", "The heat capacity is 2.70 MJ/(m³ K). In displacements as large as classical thermal motion's, the cubic forces are 19% of the harmonic ones. The strongest bonds set that figure, which says little of a loosely held atom. Over all the modes, most of which carry little heat, the phonons' widths are on average 8.9% of their frequencies, and would be 3.6% without four-phonon scattering. Four-phonon collisions make 52% of the scattering of those that carry the heat.", "Half of the heat is carried by phonons below 44 cm⁻¹, and nine tenths below 163, in a spectrum that reaches 1185 and whose widest gap runs from 680 to 1008. Half is carried by free paths of over 10 nm, in modes that hold 0.34% of the heat capacity. Half is carried by phonons that are faster than 2.6 km/s, and half by those that live longer than 3.3 ps. These medians follow whichever modes still carry the heat, so more scattering can raise them.", "By frequency, in steps of 25 cm⁻¹ from zero, the shares of the heat are 20, 40, 17, 7, 2, 2, 2, 1, 2 and 1%, with 5% above 250. By branch, counted from the lowest at each wavevector, the first 6 carry 17, 35, 21, 5, 5 and 2%, and the other 48 together 15%.", "These are the 8 modes with the largest shares of the heat on this mesh of 450 wavevectors, each with its number of equivalent wavevectors, its frequency, speed and lifetime, and their joint share: branch 2 at q = (0, 1/9, 0), ×2, 23 cm⁻¹, 3.1 km/s, 18 ps, 4.1%; branch 2 at q = (1/5, 1/9, 0), ×4, 33 cm⁻¹, 3.1 km/s, 9.9 ps, 4.0%; branch 2 at q = (1/5, 0, 0), ×2, 24 cm⁻¹, 3.4 km/s, 13 ps, 3.9%; branch 2 at q = (0, 0, 1/5), ×2, 19 cm⁻¹, 3.1 km/s, 21 ps, 3.6%; branch 2 at q = (0, 1/9, 1/5), ×4, 26 cm⁻¹, 2.6 km/s, 13 ps, 3.4%; branch 3 at q = (1/5, 0, 0), ×2, 30 cm⁻¹, 3.9 km/s, 7.0 ps, 2.7%; branch 3 at q = (0, 1/9, 0), ×2, 32 cm⁻¹, 4.0 km/s, 6.2 ps, 2.4%; branch 3 at q = (0, 0, 1/5), ×2, 30 cm⁻¹, 4.9 km/s, 5.2 ps, 2.2%. The modes nearest Γ also stand for the longer waves that the mesh misses, so their shares, and those of the lowest frequencies, depend on the mesh. The four-phonon rates are sampled at random, so the lifetime and share of a mode that is scattered mostly that way can be far off.", "It would be 86% higher without four-phonon scattering, the same with one isotope of each element, and the same by relaxation times, which treat every collision as resisting the flow. Tunnelling between modes gives 50% of it, or 0.64 W/(m K), which is left out of the shares of the heat above. Our own correction for the longest sound waves, which phono3py's mesh samples poorly, gives 9% of the conductivity. In grains of 100 nm, whose walls scatter every phonon, it is 1.17 W/(m K), or 92% as much. That includes 0.64 W/(m K) of tunnelling, which was calculated again with the walls' scattering added to the modes' widths. Of the heat in those grains, tunnelling aside, half is carried below 46 cm⁻¹ and nine tenths below 188, and the lowest three branches carry 69%. With tunnelling, the conductivity within such a grain is 1.08 W/(m K) along a, 1.01 along b and 1.43 along c. Tunnelling isn't calculated again for the mean values without four-phonon scattering and with one isotope of each element, but is held at 0.64 W/(m K).", "By the fitted force constants, the lowest optical mode at Γ is 50 cm⁻¹, with 48% of its kinetic energy on O, 26% on Ga, 16% on P (11% on P2) and 10% on Fe; and the lowest mode of the waves that double the cell, at q = (0, 0, 1/2), is 34 cm⁻¹, with 42% of its kinetic energy on O, 26% on Ga, 18% on P (14% on P2) and 14% on Fe. Under 40 cm⁻¹ the fit can be off by tens of cm⁻¹, and can hide a weak instability. A mode can be low because its atoms are heavy, so these shares needn't show which atom is held most loosely.", "At 600 K its phonons are strongly damped. Heat then also shifts their frequencies, which is left out, and can change the value by a third or more. The widths and the four-phonon share may be too high, and the conductivity too low, since the crystal has stiff bonds, with phonons up to 1185 cm⁻¹, and where such bonds swing, as in a molecular ion, this method can overstate four-phonon scattering.", "A separate calculation of its harmonic spectrum, by frozen waves, found no imaginary mode at its own wavevectors."]}, "run_times": {"this_property": ["Drawing of randomly displaced supercells: 5 s on 4 vCPUs (Intel Xeon).", "r²SCAN+U single point, 74 runs (spin-polarised): from 12 s (108 atoms, 2 k-points) to 1.7 min (180 atoms, 6 k-points) on 16 vCPUs, summing to 42 min.", "PBEsol+U single point, 2 runs (36 atoms, spin-polarised): 10 s (25 k-points) and 31 s (96 k-points) on 16 vCPUs (AMD EPYC).", "PBEsol+U relaxation (36 atoms, 25 k-points, spin-polarised, 6 steps): 19 s on 16 vCPUs (AMD EPYC).", "PBEsol+U single point with band energies, 2 runs (36 atoms, 96 k-points, spin-polarised): 71 s (bands at 52 k-points) and 75 s (bands at 74 k-points) on 16 vCPUs (AMD EPYC).", "PBEsol+U DFPT permittivity and Born charges with their ground state (36 atoms, 36 k-points, further k-points of its own for the field's response, spin-polarised): 61 s on 16 vCPUs (AMD EPYC).", "phono3py and FourPhonon, phonon Boltzmann transport with three-phonon scattering and randomly sampled four-phonon processes, after a fit of force constants to given forces (18 atoms, 450 three-phonon q-points): 8.4 min on 16 vCPUs (AMD EPYC).", "Together these used 15 vCPU-hours."]}}